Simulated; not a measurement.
{"formula": "Ba2TbNbO6", "space_group": "I4/m", "property": "Seebeck coefficient against doping and temperature", "of": {"carriers": "holes"}, "method": {"name": "Boltzmann equation at a constant relaxation time, on HSE06's bands without spin–orbit coupling, as our own script fitted them to its levels and r²SCAN's", "program": "Our DFT code and BoltzTraP2 26.3.1", "known_error": "In our only tests with gaps over 1 eV in r²SCAN, on three oxides and TiCoSb, whose gaps reach 2.2 eV, it fell short of all 14 measured coefficients, typically by a third. Those tests were with spin–orbit coupling."}, "notes": ["BoltzTraP2 interpolated the bands from 483 k-points that symmetry leaves distinct, and misses further points near the edges by about 1 meV.", "Each mass is that of one parabolic band with as many holes and the same conductivity or Seebeck coefficient.", "The values without an axis are for grains of all orientations side by side.", "While one sign of carrier conducts, the coefficient depends on how the relaxation time changes with energy, and not on its length. The second set of values has scattering in proportion to the density of states, which in doped crystals missed measurements by more, nearly always falling short, and sometimes had the wrong sign.", "Doping only moves the Fermi level in the static crystal's bands, which is crude at 10²¹ per cm³. Phonon drag and polarons are left out, and whether the crystal can be so doped or so heated isn't calculated.", "The remaining notes are on the crystal's structure and ground state.", "Tb is calculated as trivalent, with its 4f electrons held in the core, so their moment and levels are left out. Its PAW file is pslibrary's, regenerated with an added f projector that was set by agreement with VASP.", "Tb's filled 4f level can really lie above the anions' bands, and narrow the gap greatly.", "The gap in r²SCAN is usually too narrow, unless a real 4f level lies inside it."], "caution": "Some of these results are doubtful; see the notes after them.", "values": {"net_doping_per_cm3": [1e+18, 1e+19, 1e+20, 1e+21], "seebeck_coefficient_microvolt_per_K": {"300 K": [776, 578, 380, 184], "600 K": [836, 638, 439, 241], "900 K": [872, 674, 476, 278]}, "seebeck_coefficient_with_scattering_by_density_of_states_microvolt_per_K": {"300 K": [754, 556, 358, 167], "600 K": [817, 618, 420, 223], "900 K": [851, 653, 454, 257]}, "seebeck_coefficient_by_axis_microvolt_per_K": {"a": {"300 K": [779, 581, 382, 188], "600 K": [841, 643, 444, 246], "900 K": [877, 679, 480, 282]}, "c": {"300 K": [772, 574, 375, 177], "600 K": [827, 629, 431, 232], "900 K": [864, 666, 468, 270]}}, "conductivity_over_relaxation_time_1e18_per_ohm_m_s": {"300 K": [0.011, 0.11, 1.1, 11], "600 K": [0.01, 0.1, 1.0, 9.8], "900 K": [0.0091, 0.091, 0.91, 8.9]}, "conductivity_over_relaxation_time_by_axis_1e18_per_ohm_m_s": {"a": {"300 K": [0.0095, 0.095, 0.95, 9.5], "600 K": [0.0092, 0.092, 0.92, 9.2], "900 K": [0.0086, 0.086, 0.86, 8.5]}, "c": {"300 K": [0.013, 0.13, 1.3, 13], "600 K": [0.011, 0.11, 1.1, 11], "900 K": [0.01, 0.1, 1.0, 9.8]}}, "fermi_level_below_the_valence_band_top_eV": {"300 K": [-0.17, -0.11, -0.05, 0.02], "600 K": [-0.39, -0.27, -0.15, -0.02], "900 K": [-0.63, -0.45, -0.27, -0.08]}, "conductivity_mass_in_electron_masses": {"300 K": [2.7, 2.7, 2.7, 2.7], "600 K": [2.8, 2.8, 2.8, 2.9], "900 K": [3.1, 3.1, 3.1, 3.2]}, "seebeck_mass_in_electron_masses": {"300 K": [8.9, 8.9, 8.9, 8.3], "600 K": [7.1, 7.1, 7.1, 6.8], "900 K": [6.3, 6.3, 6.3, 6.1]}, "highest_power_factor_over_relaxation_time_1e10_W_per_m_K2_s": {"300 K": 36, "600 K": 57, "900 K": 69}, "doping_at_that_power_factor_per_cm3": {"300 K": 1e+21, "600 K": 1e+21, "900 K": 1e+21}, "seebeck_coefficient_at_that_power_factor_microvolt_per_K": {"300 K": 184, "600 K": 241, "900 K": 278}, "gap_of_these_bands_eV": 4.6}, "structure": {"cell": {"a": 5.975, "c": 8.518}, "sites": [["Ba", "4d", 0, 0.5, 0.25], ["Tb", "2a", 0, 0, 0], ["Nb", "2b", 0, 0, 0.5], ["O", "4e", 0, 0, 0.2651], ["O", "8h", 0.2343, 0.2967, 0]], "relaxed_in": "r²SCAN", "starting_structure": "a measured one from the Crystallography Open Database"}, "ground_state": {"method": "r²SCAN", "program": "our DFT code", "energy_above_hull_meV_per_atom": 0, "magnetic_order_without_4f_moments": "none"}, "notes_on_the_results": {"notes": ["The bands are r²SCAN's, corrected by a fit to HSE06's own levels at 62 k-points. Near the edges the fit misses a point that is left out of it by about 3 meV, on average.", "The bands have a gap of 4.60 eV, against a gap of 3.60 eV in r²SCAN. The 4f electrons of Tb are held in the core. That leaves out their moments, which would scatter the carriers, and their levels, which may lie in the gap and trap them.", "Within 0.3 eV of their top, the valence bands have maxima at the zone-boundary point k = (0, 0, 1) (one valley), at the zone-boundary point k = (0.5, 0.5, 0) (2 valleys, 0.01 eV lower), at Γ (one valley, 0.02 eV lower) and at Γ (one valley, 0.22 eV lower). Here k is in the reciprocal axes of the conventional cell. Valleys with a barrier of under 15 meV between them count as one.", "These bands leave out spin–orbit coupling, which our DFT code can't give with the PAW files that we made to hold 4f in the core. It would change the coefficient wherever it splits or moves a band's edge. In VASP's r²SCAN, the bands have a gap of 3.59 eV with it, and a gap of 3.59 eV without.", "The highest power factor is sought among the dopings of 10¹⁷ to 10²¹ per cm³ that give the coefficient the carriers' own sign, and leave the Fermi level within 0.5 eV of the gap. At 300, 600 and 900 K it is still rising at one of those limits."]}, "run_times": {"this_property": ["Our DFT code, r²SCAN single point with band energies, 3 runs (10 atoms, 4×4×4 k-mesh): from 4 s (bands at 4 k-points) to 12 s (bands at 14 k-points) on 4 vCPUs, summing to 28 s.", "Our DFT code, r²SCAN single point with band energies, 2 runs (10 atoms, 4×4×4 k-mesh): 14 s (bands at 216 k-points) and 19 s (bands at 252 k-points) on 16 vCPUs (Intel Xeon).", "Gaussian-process model of a hybrid's correction to the bands, 3 runs: 2 to 3 s each on 4 vCPUs (AMD EPYC), summing to 7 s.", "Our DFT code, HSE06 single point with band energies, 2 runs (10 atoms, 4×4×4 k-mesh, light settings): 3.8 min (bands at 20 k-points) and 4.1 min (bands at 28 k-points) on 16 vCPUs (Intel Xeon).", "BoltzTraP2, band interpolation and Boltzmann transport (10 atoms, 12 bands, 483 irreducible k-points): 5 s on 4 vCPUs (AMD EPYC).", "BoltzTraP2, band interpolation and search for valleys (10 atoms, 12 bands, 483 irreducible k-points): 3 s on 4 vCPUs (AMD EPYC).", "Together these used 2.3 vCPU-hours."]}}